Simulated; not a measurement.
{"conductor": "Hf (hcp)", "boundary": "Σ19 (32-50)[0001] symmetric tilt boundary", "disorientation_deg": 13.2, "series": ["The resistance of grain boundaries in Hf (hcp): symmetric tilt about [0001]", "The resistance of grain boundaries in Hf (hcp): twins by 180° about the boundary's normal", "The resistance of the Σ19 (32-50)[0001] symmetric tilt boundary in hcp conductors"], "method": "Landauer transmission at zero bias between two semi-infinite perfect crystals, from plane-wave PAW DFT in our DFT code, in r²SCAN, PBEsol, LAK (the meta-GGA of Lebeda, Aschebrock and Kümmel) and PBEsol+SOC (with spin–orbit coupling), all on one structure. The junction's potential comes from a slab of 173 atoms, with about 15 Å or more of each crystal, k-points that span 38 Å or more, a Gaussian smearing of 0.1 eV and no search for lower electronic states. Each crystal's potential comes from a bulk run of its own. The plane waves fade out smoothly around 330 eV in r²SCAN, 300 eV in PBEsol, 570 eV in LAK and 300 eV in PBEsol+SOC. The conductance per area, G, is averaged over the electrons' energies at 300 K, with the atoms at rest, and is summed over 328 inequivalent k-points in r²SCAN, which the program refined. With G₁ and G₂ the perfect crystals' ballistic conductances, the specific resistance is 1/G − (1/G₁ + 1/G₂)/2, a formula that takes the arriving electrons' directions to be randomised. 1 fΩ m² is 10⁻¹⁵ Ω m². In r²SCAN, PBEsol, LAK and PBEsol+SOC we left out the program's second self-consistent run, at 300 K and on refined k-points.", "structure_found_by": "The clean boundary is flat, ordered and at 0 K. 4,447 trials on interatomic potentials, ranked by the learned potential PET-MAD, proposed its forms. r²SCAN relaxed the best in a periodic bicrystal, whose boundaries are about 13 Å apart, and this is the lowest that ended soundly, or the simplest that ties with it. It was then set between two perfect crystals at r²SCAN's lattice, which were held at the offset of that bicrystal's grains, and r²SCAN relaxed the 25 Å between them again, in a slab with about 7 Å or more of each.", "tests": "On 15 ordered grain boundaries in 11 conductors, 25 Å of each crystal in the slab changed the resistance by at most 0.5%. Relaxing a region about 10 Å thicker around each of those boundaries changed its resistance by at most 2%. As a second code, SIESTA with TBtrans repeated 200 of our smaller ordered boundaries in PBEsol, on the same structures and by the same formula. Of those, 95 had a guest, and 183 were drawn at random. It gave no result on 2 more. Our DFT code's whole resistance differed from SIESTA's by a median 1.3%, and by at most 20%.", "lab_check": "This method missed its lab check. As a share of what measured polycrystals show for each boundary crossed, which is itself uncertain by up to twofold, the median resistance of clean coincidence boundaries was about 90% in Al, 20% in Cu and 20% in Ni. Against less certain measurements it was about 50% in Au and 80% in Mo. Aluminium's coherent twin resisted 9 times as much as in its one measurement, in each of two programs. Earlier studies by this method missed too, as real boundaries in bulk metals resisted more than the calculated ones.", "doubts": ["Some of these results are doubtful; see the notes after them."], "results": {"r²SCAN": {"specific_resistance_fOhm_m2": 1.58, "conductance_per_fOhm_m2": 0.2852, "perfect_crystal's_ballistic_conductance_per_fOhm_m2": 0.518, "percent_of_channels_reflected": 44.9, "program's_estimate_of_the_k_sum's_error_in_the_conductance_percent": 0.7}, "PBEsol": {"specific_resistance_fOhm_m2": 1.54, "conductance_per_fOhm_m2": 0.2913, "perfect_crystal's_ballistic_conductance_per_fOhm_m2": 0.527, "percent_of_channels_reflected": 44.8, "program's_estimate_of_the_k_sum's_error_in_the_conductance_percent": 0.6}, "LAK": {"specific_resistance_fOhm_m2": 1.67, "conductance_per_fOhm_m2": 0.2758, "perfect_crystal's_ballistic_conductance_per_fOhm_m2": 0.511, "percent_of_channels_reflected": 46.0, "program's_estimate_of_the_k_sum's_error_in_the_conductance_percent": 0.7}, "PBEsol+SOC": {"specific_resistance_fOhm_m2": 1.71, "conductance_per_fOhm_m2": 0.2719, "perfect_crystal's_ballistic_conductance_per_fOhm_m2": 0.507, "percent_of_channels_reflected": 46.4, "program's_estimate_of_the_k_sum's_error_in_the_conductance_percent": 0.8}}, "range_across_methods_as_percent_of_their_mean": 10.5, "resistivity_that_one_such_boundary_across_a_line_every_10_nm_would_add_uOhm_cm": {"r²SCAN": 15.8, "PBEsol": 15.4, "LAK": 16.7, "PBEsol+SOC": 17.1}, "copper_calculated_likewise": {"boundary": "Σ5 (210)[001] symmetric tilt boundary", "specific_resistance_fOhm_m2": {"r²SCAN": 0.142, "PBEsol": 0.14, "LAK": 0.146}, "this_boundary's_over_that": {"r²SCAN": 11, "PBEsol": 11, "LAK": 11}}, "the_boundary": {"about": "In r²SCAN, for the clean boundary in the periodic bicrystal. A bond joins atoms within 3.84 Å. An atom is disturbed if its neighbours lie, as a root mean square, over a tenth of the shortest bond from their places in either grain. The grains are distorted even in their middles, so the bicrystal's two boundaries interact. ", "lattice_constants_A": [3.198, 3.198, 5.047], "energy_J_m2": 0.624, "excess_volume_A3_per_A2": 0.04, "repeat's_area_A2": 70.4, "the_boundary's_plane_is": "a mirror", "disturbed_atoms_per_nm2": 18.5, "net_bonds_missing_per_nm2": 0.0, "shortest_distances_A": {"bicrystal": {"Hf–Hf": 2.84}, "bulk": {"Hf–Hf": 3.13}}}, "its_electrons": {"method": "r²SCAN", "percent_reflected_at_0.15_eV_below_the_Fermi_level_at_it_and_0.15_eV_above": [41, 45, 50]}, "structure": {"repeat_in_the_plane_A": [[5.0465, 0.0, 0.0], [0.0, 13.9419, 0.0]], "lower_crystal": {"fills_the_heights_below_A": 0.494, "vectors_A": [[5.0465, 0.0, 0.0], [0.0, 13.9419, 0.0], [0.0, 5.5034, 0.6355]], "atoms_A": [["Hf", 3.785, 3.302, 6.108], ["Hf", 1.262, 5.136, 6.319]]}, "atoms_between_A": [["Hf", 1.262, 11.375, 0.576], ["Hf", 3.785, 1.108, 0.994], ["Hf", 1.262, 2.94, 1.267], ["Hf", 3.785, 6.594, 1.684], ["Hf", 1.262, 8.432, 1.864], ["Hf", 3.785, 12.109, 2.263], ["Hf", 1.262, 0.018, 2.476], ["Hf", 3.785, 3.671, 2.969], ["Hf", 1.262, 5.493, 3.179], ["Hf", 3.785, 9.162, 3.57], ["Hf", 1.262, 11.007, 3.724], ["Hf", 3.785, 0.757, 4.133], ["Hf", 1.262, 2.578, 4.505], ["Hf", 3.785, 6.212, 4.901], ["Hf", 1.262, 8.046, 5.036], ["Hf", 3.785, 11.755, 5.403], ["Hf", 1.262, 13.613, 5.6], ["Hf", 3.785, 3.316, 6.205], ["Hf", 1.262, 5.122, 6.414], ["Hf", 3.785, 8.785, 6.737], ["Hf", 1.262, 10.625, 6.845], ["Hf", 3.785, 0.424, 7.249], ["Hf", 1.262, 2.233, 7.826], ["Hf", 1.262, 7.678, 8.229], ["Hf", 3.785, 5.841, 8.148], ["Hf", 3.785, 11.404, 8.497], ["Hf", 1.262, 13.232, 8.628], ["Hf", 3.785, 2.987, 9.557], ["Hf", 1.262, 4.772, 9.734], ["Hf", 3.785, 8.485, 9.896], ["Hf", 1.262, 10.281, 9.942], ["Hf", 3.785, 0.034, 10.209], ["Hf", 3.785, 5.637, 11.396], ["Hf", 1.262, 7.451, 11.427], ["Hf", 1.262, 1.888, 11.42], ["Hf", 3.785, 11.138, 11.569], ["Hf", 1.262, 12.844, 11.605], ["Hf", 1.262, 4.719, 13.062], ["Hf", 3.785, 0.166, 13.062], ["Hf", 3.785, 3.042, 13.062], ["Hf", 3.785, 8.32, 13.062], ["Hf", 1.262, 10.097, 13.062], ["Hf", 1.262, 12.844, 14.52], ["Hf", 3.785, 11.138, 14.556], ["Hf", 1.262, 1.888, 14.705], ["Hf", 1.262, 7.451, 14.698], ["Hf", 3.785, 5.637, 14.729], ["Hf", 3.785, 0.034, 15.916], ["Hf", 1.262, 10.281, 16.183], ["Hf", 3.785, 8.485, 16.229], ["Hf", 1.262, 4.772, 16.391], ["Hf", 3.785, 2.987, 16.567], ["Hf", 1.262, 13.232, 17.497], ["Hf", 3.785, 11.404, 17.628], ["Hf", 3.785, 5.841, 17.976], ["Hf", 1.262, 7.678, 17.896], ["Hf", 1.262, 2.233, 18.299], ["Hf", 3.785, 0.424, 18.876], ["Hf", 1.262, 10.625, 19.28], ["Hf", 3.785, 8.785, 19.388], ["Hf", 1.262, 5.122, 19.71], ["Hf", 3.785, 3.316, 19.92], ["Hf", 1.262, 13.613, 20.525], ["Hf", 3.785, 11.755, 20.722], ["Hf", 1.262, 8.046, 21.089], ["Hf", 3.785, 6.212, 21.224], ["Hf", 1.262, 2.578, 21.619], ["Hf", 3.785, 0.757, 21.992], ["Hf", 1.262, 11.007, 22.401], ["Hf", 3.785, 9.162, 22.555], ["Hf", 1.262, 5.493, 22.946], ["Hf", 3.785, 3.671, 23.156], ["Hf", 1.262, 0.018, 23.649], ["Hf", 3.785, 12.109, 23.862], ["Hf", 1.262, 8.432, 24.26], ["Hf", 3.785, 6.594, 24.441], ["Hf", 1.262, 2.94, 24.858], ["Hf", 3.785, 1.108, 25.131], ["Hf", 1.262, 11.375, 25.549]], "upper_crystal": {"fills_the_heights_above_A": 25.631, "vectors_A": [[-5.0465, 0.0, 0.0], [0.0, -13.9419, 0.0], [0.0, -5.5034, 0.6355]], "atoms_A": [["Hf", 1.262, 10.64, 19.17], ["Hf", 3.785, 8.805, 19.382]]}}, "notes_on_the_results": {"doubts": ["The bicrystal in which it was searched was distorted even in its grains' middles, so thicker grains may have another form."]}, "run_times": ["r²SCAN relaxation between two leads, in our DFT code (123 atoms): 468 s on 32 vCPUs (AMD EPYC 9755).", "r²SCAN transmission in our DFT code (173 atoms): 174 s on one H100.", "PBEsol transmission in our DFT code (173 atoms): 146 s on one H100.", "LAK transmission in our DFT code (173 atoms): 225 s on one H100.", "PBEsol+SOC transmission in our DFT code (173 atoms): 785 s on one H100."]}